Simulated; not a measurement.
{"formula": "NdPO4", "space_group": "P2_1/c", "property": "vacancy", "of": {"defect": "Nd vacancy", "charge": 0}, "method": {"name": "r²SCAN supercell, relaxed in a fixed cell", "program": "our DFT code", "known_error": "In 25 pure metals the vacancy's energy was 0.3 eV from the measured one on average and up to 1.1 eV off, and five vacancies other than O's in compounds with a gap were 0.2 to 1.1 eV too low; no alloy or metallic compound was checked, and of magnetic compounds only two oxides, whose O vacancies were 0.3 and 0.9 eV too high."}, "notes": ["It is in a supercell of 96 atoms that repeats every 10.7 Å.", "The 4f electrons of Nd are held in the core, so a vacancy's electrons or holes can't change their number here. If they do in the real crystal, the vacancy takes less energy.", "In the compound the chemical potential of Nd is at most its element's, and wherever it is lower, the vacancy costs less by as much.", "Only the neutral defect was calculated, though in a crystal with a gap a charged one may cost less.", "The remaining notes are on the crystal's structure and ground state.", "Nd is calculated as trivalent, with its 4f electrons held in the core, so their moment and levels are left out. Its PAW file is pslibrary's, regenerated with an added f projector that was set by agreement with VASP.", "The gap in r²SCAN is usually too narrow, but the 4f levels that are left out, above all Pr's and Tb's, can really lie inside a wide gap, and make the real one narrower still."], "caution": "Some of these results are doubtful; see the notes after them.", "values": {"formation_energy_with_its_atom_put_in_its_element_eV": 16.55, "the_same_with_no_atom_moved_eV": 17.28, "element_as": "double hcp Nd (space group P6_3/mmc)", "change_of_net_moment_without_4f_moments_muB": 3.0}, "structure": {"cell": {"a": 6.413, "b": 6.984, "c": 8.152, "beta": 126.19}, "sites": [["Nd", "4e", 0.183, 0.1575, 0.2822], ["P", "4e", 0.3097, 0.6622, 0.1969], ["O", "4e", 0.1179, 0.6674, 0.6185], ["O", "4e", 0.1913, 0.5051, 0.2506], ["O", "4e", 0.3359, 0.6044, 0.0275], ["O", "4e", 0.4132, 0.2122, 0.1248]], "relaxed_in": "r²SCAN", "starting_structure": "a measured one from the Crystallography Open Database"}, "ground_state": {"method": "r²SCAN", "program": "our DFT code", "energy_above_hull_meV_per_atom": 0, "magnetic_order_without_4f_moments": "none"}, "notes_on_the_results": {"notes": ["Relaxing moves the nearest atoms: 9 O by between 0.01 Å inwards and 0.27 Å outwards.", "The crystal's gap in r²SCAN is 6.34 eV, and the vacancy leaves 3.0 empty states about 0.2 eV above the valence band.", "Many real oxides, nitrides and halides trap a hole on one or two anions beside a cation's vacancy, and a functional without exact exchange tends to spread it. So such a vacancy's empty levels may lie much deeper in the gap, and nothing here shows that it is a shallow acceptor.", "A learned potential (PET-OMat) gave DFT its first guess. It also pushed the atoms around this vacancy to look for other minima, and the lowest that it reached in that way led DFT to the same energy as another starting structure. Eight further starting structures for DFT had a new bond between two of the vacancy's anions, or one anion moved into the empty site. Those gave no clearly lower form. Also relaxed: the same site from a starting structure with an anion in the empty site, 0.07 eV higher (its largest move is O's 1.70 Å and its shortest new contact is O–O at 1.35 Å); the same site from a starting structure with an anion in the empty site, 0.18 eV higher (its largest move is O's 2.72 Å, its shortest new contact is O–O at 1.35 Å and its highest filled level lies about 0.8 eV above the valence band); the same site from a starting structure with an anion in the empty site, 0.71 eV higher (its largest move is O's 1.66 Å and its shortest new contact is O–O at 1.34 Å); the same site from a starting structure with an anion in the empty site, 0.83 eV higher; the same site from a starting structure with bonded anions, 1.00 eV higher; the same site from a starting structure with bonded anions, 1.68 eV higher.", "The remaining notes are on the crystal's structure and ground state.", "Only estimates put some other structures of this formula higher, so one may still be lower. They rest partly on a stored DFT result in VASP's r²SCAN+D3, shifted by a fit to the scale of our DFT code's r²SCAN, and partly on a structure that a learned potential relaxed, and DFT didn't."]}, "run_times": {"this_property": ["The learned potential PET-OMat, relaxations of a supercell with a vacancy (95 atoms, 1 defect position): 3.6 min on 16 vCPUs (AMD EPYC).", "Our DFT code, r²SCAN relaxation in a fixed cell, 21 runs (9 k-points): from 50 s (96 atoms, 5 steps) to 5.4 min (95 atoms, 8 steps) on 16 vCPUs, summing to 55 min.", "Our DFT code, r²SCAN single point, 31 runs (95 atoms, spin-polarised): from 33 s to 4.3 min (both of those: 9 k-points) on 16 vCPUs, summing to 49 min.", "Our DFT code, r²SCAN single point, 2 runs (24 atoms): 17 s (36 k-points) and 22 s (64 k-points) on 4 vCPUs (Intel Xeon).", "Together these used 29 vCPU-hours.", "Its runs, timed or not, include those on the perfect crystal, but not any shared ones behind its element's energy."]}}